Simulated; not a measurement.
{"material": "VRh3", "structure_type": "space group Pm-3m", "space_group": "Pm-3m (221)", "method": "Plane-wave PAW DFT, on a perfect, fully ordered crystal. r²SCAN, PBEsol and RPBE each relaxed it at 0 K within its space group, and searched its primitive cell for a lower electronic or magnetic state. Each keeps its own lattice. The main method is r²SCAN, whose lattice and moments any further method takes, with no such search. Spin–orbit coupling is left out unless it's named. The linearised Boltzmann equation was solved with harmonic phonons and their couplings from density-functional perturbation theory. It leaves out thermal expansion, anharmonicity, defects, and scattering by other electrons or by spins. A mean resistivity is that of the mean conductivity. A mean free path is the Fermi surface's ρλ over the resistivity, unless it's weighted by the current.", "lab_check": "This method missed its lab check. At room temperature the main method differed from the measured phonon-limited resistivities of 10 compounds by a factor of 1.6 on average (7 too low). Studies of one compound can differ by 70%. It differed from 16 less certain values, most of which include defects' resistance, by a factor of 1.9 on average (15 too low).", "conventional_cell_by_method": {"r²SCAN": {"a_A": 3.7742}, "PBEsol": {"a_A": 3.7554}, "RPBE": {"a_A": 3.8253}}, "primitive_cell_in_r²SCAN": {"vectors_A": [[3.7742, 0.0, 0.0], [0.0, 3.7742, 0.0], [0.0, 0.0, 3.7742]], "fractional_sites": [["V", 0.0, 0.0, 0.0], ["Rh", 0.0, 0.5, 0.5], ["Rh", 0.5, 0.0, 0.5], ["Rh", 0.5, 0.5, 0.0]]}, "by_method": {"r²SCAN": {"resistivity_uohm_cm": {"295 K": 10.3, "373 K": 13.4, "673 K": 25.0}, "at_295_K": {"mean_free_path_nm": 9.02, "current_weighted_mean_free_path_nm": 10.5}, "on_the_0_K_Fermi_surface": {"electron_phonon_coupling": 0.289, "transport_coupling": 0.29, "log_mean_phonon_meV": 21.0, "squared_plasma_energy_eV2": 31.9}}, "PBEsol": {"resistivity_uohm_cm": {"295 K": 10.2, "373 K": 13.1, "673 K": 24.2}, "at_295_K": {"mean_free_path_nm": 8.88, "current_weighted_mean_free_path_nm": 10.3}, "on_the_0_K_Fermi_surface": {"electron_phonon_coupling": 0.298, "transport_coupling": 0.31, "log_mean_phonon_meV": 21.7, "squared_plasma_energy_eV2": 31.3}}, "RPBE": {"resistivity_uohm_cm": {"295 K": 12.0, "373 K": 15.4, "673 K": 28.4}, "at_295_K": {"mean_free_path_nm": 7.78, "current_weighted_mean_free_path_nm": 9.04}, "on_the_0_K_Fermi_surface": {"electron_phonon_coupling": 0.301, "transport_coupling": 0.307, "log_mean_phonon_meV": 19.6, "squared_plasma_energy_eV2": 28.5}}, "r²SCAN with spin–orbit coupling": {"resistivity_uohm_cm": {"295 K": 10.5, "373 K": 13.7, "673 K": 25.5}, "at_295_K": {"mean_free_path_nm": 8.9, "current_weighted_mean_free_path_nm": 10.3}, "on_the_0_K_Fermi_surface": {"electron_phonon_coupling": 0.288, "transport_coupling": 0.289, "log_mean_phonon_meV": 21.0, "squared_plasma_energy_eV2": 31.3}}}, "mean_resistivity_at_295_K": {"range_across_methods_as_percent_of_their_mean": 17.0, "over_copper's_in_the_same_functional": {"r²SCAN": 6.19, "PBEsol": 6.27, "RPBE": 6.42, "r²SCAN with spin–orbit coupling": 6.33}}, "convergence_in_r²SCAN_at_295_K": {"meshes": {"electrons": [16, 16, 16], "phonons": [4, 4, 4], "scattering": [16, 16, 16]}, "compared_with": "only a scattering mesh of half the divisions", "largest_change_of_the_resistivity_along_an_axis_percent": -0.2}, "run_times": ["r²SCAN relaxation of the crystal, with a search for lower electronic states, in the DFT code (4 atoms): 48 s on 32 vCPUs (AMD EPYC 9755).", "PBEsol relaxation of the crystal, with a search for lower electronic states, in the DFT code (4 atoms): 29 s on 32 vCPUs (AMD EPYC 9755).", "RPBE relaxation of the crystal, with a search for lower electronic states, in the DFT code (4 atoms): 28 s on 32 vCPUs (AMD EPYC 9755).", "r²SCAN phonons and phonon-limited resistivity, in the DFT code, 2 runs (4 atoms): 38 to 44 s each on one H100.", "PBEsol phonons and phonon-limited resistivity, in the DFT code, 2 runs (4 atoms): 32 to 35 s each on one H100.", "RPBE phonons and phonon-limited resistivity, in the DFT code, 2 runs (4 atoms): 40 to 56 s each on one H100.", "r²SCAN with spin–orbit coupling phonons and phonon-limited resistivity, in the DFT code, 2 runs (4 atoms): 80 to 98 s each on one H100."]}